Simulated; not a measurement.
{"step": "AlH3(N(CH3)3)* → AlH3* + N(CH3)3*", "covered_by": "Cl*, 6 in the cell, or 5.9 a nm²", "face": "RhAl(110)", "about": "Part of a network of reactions for the thermal atomic layer deposition of RhAl on itself. The slab was cut from the crystal at rev-vdW-DF2's lattice (a = 2.990 Å), and is 6.4 Å thick, with its lowest 50% of atoms held and Al and Rh outermost. In rev-vdW-DF2 it had the lowest surface energy of 8 endings of 5 low-index faces that aren't polar, each in its smallest cell, at chemical potentials midway between those of the film's equilibria with its two neighbouring solids. In rev-vdW-DF2's tests of this slab with Cl, CO and an adatom, a finer k-mesh than the energies' moved an energy of adsorption by up to 0.04 eV (2.3%), a wider cell (where the site was the same) by 0.009 eV (0.5%), and more held layers by 0.06 eV (3.7%), where the percentages are of those energies' mean size.", "method": "Plane-wave PAW DFT in our DFT code. rev-vdW-DF2 made the structures and vibrations, from starts that learned potentials proposed, and r²SCAN+rVV10, optB88-vdW and RPBE are single points on those structures. optB88-vdW is close kin to rev-vdW-DF2, so their agreement shows little. RPBE has no dispersion, so it binds large fragments too weakly, to the slab and to each other. A star marks what is adsorbed. Energies are electronic, with no zero-point energy unless they say so. PET-MAD ran with D3 dispersion. The slab is Al32Rh32, with its lowest 32 atoms held, in a cell of 1.01 nm² by 27.5 Å, with a dipole correction. Its k-mesh is 2×2 shifted for structures and 3×3 for energies, which are extrapolated from a Gaussian smearing of 0.2 eV. Each energy had a search for lower electronic states. rev-vdW-DF2's also tested for a magnet, and the other methods have spin only where it found one. In a bond or a structure the slab's atoms are marked (s) and the layer's (l), and z is from the slab's highest atom under the layer alone. Atoms count as bonded within 1.22 times the sum of their covalent radii plus 0.1 Å, and hollows of different stacking aren't told apart. Wavenumbers are with the slab held still, so by the reduced mass the stretch of a bond to one of its atoms is too low, by up to about half where that atom is much the lighter. The layer is held still too, so the stretch of a heavy atom's bond to one of its light atoms can be several times too low. The layer's copies are spectators, and whatever the equation names is added to them. Every structure has that same count, which stay whole on the slab but are arranged anew, and its energy is taken against the layer alone, as its own search arranged it, which needn't be the lowest way. What is added can squeeze the spectators into the rest of a small cell, which can cost more than on a wide face at this coverage. Only a metal atom that is added, bare or in a complex, may bond to spectators, and not if one of its ligands is their like. Any other bond to one counts as another species, and so as another step. Whether such a layer would form, or last at a process's temperature, isn't tested here. Each reactant and product is at its lowest found, in a cell of its own with the whole layer. But AlH3(N(CH3)3)* was sought by landing the free molecule, so a lower form may lie behind a barrier. A path may pass through such a form, and the values still count from the given one.", "the_layer_alone_in_rev-vdW-DF2": {"copies_by_their_bonds": {"Cl to 1 Al and 1 Rh": 4, "Cl to 1 Al and 2 Rh": 2}}, "search": "The learned potential PET-MAD began 36 scans and 80 guesses with the bonds half made, tried tops in 128 further arrangements of the spectators, and refined the lowest. DFT tried 1 of its lowest paths, and a lower one may exist. Moves between sites, of the spectators too, are taken to be faster than the step.", "known_errors": ["Against 15 barriers of small molecules on Ru, Rh, Ir and NiAl, derived from measurements (three are those of functionals that match molecular beams, one of them RPBE), the mean absolute error was 0.41 eV (46% of the mean size) in rev-vdW-DF2, 0.50 (55%) in r²SCAN+rVV10, 0.35 (39%) in optB88-vdW and 0.16 (18%) in RPBE. On average rev-vdW-DF2 put the 7 from the gas 0.56 eV (77%) too low, the 5 splittings on the surface 0.29 eV (31%) too low and the 3 recombinations 0.28 eV (22%) too high. In rev-vdW-DF2, 29 differences between them of over 0.2 eV (0.87 on average) were 58% off, and 86% had the right sign. So rev-vdW-DF2 missed our pass mark (0.2 eV and 25%, with differences under 50% off and 85% right in sign). RPBE met it. Trends between faces are barely tested. No measured case had a halogen, a precursor or a large ligand, or was on Mo or a silicide.", "In all 26 whole reactions that were checked against tabulated enthalpies (of metal halides, carbonyls and RuO₄), all four methods put the way from the gaseous precursor to the film too far uphill, by a mean 1.6 to 1.9 eV a molecule (47% to 57% of the mean size). Their spread doesn't show this error, and how it's shared among the steps is unknown.", "That check is of clean faces. Among spectators only two values were checked, water's binding among O on Ru and CO's barrier to burning among O on Rh (with 0.44 of a layer, against the measured 0.5), and the mean absolute error was 0.18 eV (20% of the mean size) in rev-vdW-DF2, 0.33 (37%) in r²SCAN+rVV10, 0.18 (21%) in optB88-vdW and 0.27 (30%) in RPBE. These are too few for a pass.", "A lower arrangement may exist. A fragment that is no step's reactant has seldom had such a start.", "It found one for 1 of the 2 that had none.", "In 14 random cases with no spin in the narrower cells, VASP's r²SCAN+rVV10 gave the saddles' heights over their two ends within 0.008 eV of this program's on average (1.0% of their mean size), and 0.04 eV at worst."], "outcome": "On the lowest proposed path DFT couldn't converge this step's saddle, so the barrier is only an estimate, which may be too high or too low. The top is no stationary point: DFT relaxed it with its reacting coordinates held where PET-MAD's path was highest, and with springs on any other bond within the adsorbate that was about to part. ", "top_above_the_reactants_eV": {"clean": {"rev-vdW-DF2": 0.9, "r²SCAN+rVV10": 0.99, "optB88-vdW": 0.89, "RPBE": 0.81}}, "top_above_the_free_molecule_eV": {"clean": {"rev-vdW-DF2": -2.28, "r²SCAN+rVV10": -2.64, "optB88-vdW": -2.14, "RPBE": -1.43}}, "entrance": "PET-MAD pressed the molecule through the layer onto the slab and lifted it off in several ways, and DFT relaxed only the highest point of the lowest one or two, with the height of its centre held and springs that keep its bonds from stretching far, which can raise it. A point whose layer then moved by over 0.8 Å is passed over, so the easiest way in may be lower. It lay 2.0 Å from the slab, and at -0.68 eV against the free molecule in rev-vdW-DF2. So no clear barrier over the gas was seen, but the potential may hide one further in. In rev-vdW-DF2 it takes 0.6 eV/Å to hold it there, so it's on a steep slope, and the top lies elsewhere. The layer moved by up to 0.6 Å in that relaxation, so a point further in may lie higher.", "in_rev-vdW-DF2": {"apart": {"AlH3(N(CH3)3)*": "Al to 2 Al and 2 Rh; H to 1 Al; H to 1 Rh (×2)"}, "at_the_top": {"bonds_to_the_slab_Å": {"Al1–Rh(s)": [2.55, 2.7], "Al1–Al(s)": [2.86], "H16–Rh(s)": [1.64], "H17–Rh(s)": [1.69]}, "own_bonds_Å": {"C2–N6": 1.46, "N6–C7": 1.46, "N6–C11": 1.46, "Al1–H15": 1.57, "Al1–H16": 1.89, "Al1–H17": 1.86}, "bader_charge_e": 0.78, "bader_charges_e": {"Al1": 2.14, "C2": 0.32, "N6": -1.0, "C7": 0.33, "C11": 0.32}, "work_function_eV": {"the_layer_alone": 5.65, "with_it": 5.04}, "wavenumbers_cm-1": "46i 62 74 85 118 135 137 193 218 236 261 281 294 391 402 420 434 523 757 826 864 948 1019 1025 1042 1080 1085 1173 1251 1261 1385 1388 1417 1423 1428 1435 1450 1455 1458 1548 1787 1910 2846 2863 2869 2972 2976 2982 3025 3028 3031", "to_the_nearest_spectators_Å": ["Al1–Cl(l) 2.37", "H14–Cl(l) 2.91", "H8–Cl(l) 2.92"]}}, "doubts": ["Some of these results are doubtful; see the notes after them."], "notes_on_the_results": {"doubts": ["On PET-MAD 16 of 112 starts of AlH3(N(CH3)3)* on the clean face broke up, so it may split as it lands. Its state is only the lowest that stayed whole."]}, "run_times": ["a search for a fragment's layers with the learned potential PET-MAD (80 atoms): 2,173 s on 16 vCPUs (AMD EPYC).", "anneals by molecular dynamics, and relaxations with a learned potential, and not DFT (70 atoms): 98 s on one shared H100.", "relaxations with a learned potential, and not DFT (70 atoms): 1 s on one shared H100.", "rev-vdW-DF2 relaxation of a slab in our DFT code, 5 runs (70 atoms): 57 to 256 s each on 16 vCPUs (AMD EPYC, Intel Xeon).", "rev-vdW-DF2 single point on a slab in our DFT code, with a search for lower electronic states, 4 runs (70 to 87 atoms): 25 to 271 s each on 16 vCPUs (AMD EPYC, Intel Xeon).", "a search for a fragment's poses with the learned potential PET-MAD (81 atoms): 670 s on 16 vCPUs (AMD EPYC).", "a search for a step's saddles with the learned potential PET-MAD, 2 runs (81 to 87 atoms): 1,495 to 4,693 s each on 16 vCPUs (Intel Xeon).", "a search for a fragment's poses among spectators with the learned potential PET-MAD (87 atoms): 676 s on 16 vCPUs (AMD EPYC).", "rev-vdW-DF2 search for a saddle and its ends in our DFT code, with the learned potential PET-MAD choosing the steps (87 atoms): 3,211 s on 16 vCPUs (AMD EPYC).", "r²SCAN+rVV10 single point on a slab in our DFT code, with a search for lower electronic states, 2 runs (70 to 87 atoms): 151 to 263 s each on 16 vCPUs (Intel Xeon).", "optB88-vdW single point on a slab in our DFT code, with a search for lower electronic states, 2 runs (70 to 87 atoms): 38 to 54 s each on 16 vCPUs (AMD EPYC).", "RPBE single point on a slab in our DFT code, with a search for lower electronic states, 2 runs (70 to 87 atoms): 32 to 59 s each on 16 vCPUs (AMD EPYC, Intel Xeon).", "rev-vdW-DF2 force constants of an adsorbate by finite differences in our DFT code, 3 runs (87 atoms): 297 to 549 s each on 16 vCPUs (AMD EPYC)."]}